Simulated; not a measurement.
{"formula": "Y3Co2Zn9", "space_group": "Immm", "property": "magnetic ground state among collinear orders", "method": {"name": "r²SCAN", "program": "dft", "known_error": "On metals of V to Ni other than oxides and halides in our tests, it told rightly whether a magnet has a net moment or is an antiferromagnet in 82 of 96, made strong magnets' net moments 14% too large on average, and gave moments to 13 of 22 that have no magnetic order. Its competing phases and elements may have used any of our builds. Put on one zero, their energies agreed within 0.13 meV per atom in nine of ten, but about one magnetic run in fifty ended in another state."}, "notes": ["The moments are spins alone, and a site's is that within a sphere whose radius is about 0.4 of its atom's shortest bond.", "A label such as Y1 counts that element's sites, in the structure's order.", "r²SCAN puts the magnetic metals Cr, Fe and Co too low in energy beside many of their compounds, so one that has been made can seem unstable, most of all where that element is among its competing phases.", "Plain r²SCAN's moments in the antiferromagnetic metals that we tested were about right where the measured ones are large, but 1 to 2 μB too high where those are about 2 μB or less. Plain r²SCAN also gives moments, small or large, to many metals that have no magnetic order."], "caution": "Some of these results are doubtful; see the notes after them.", "values": {"magnetic_order": "antiferromagnetic", "kind_of_order_is_decided_in_this_method": true, "net_moment_μB_per_formula_unit": 0.0, "site_moments_μB": {"Y1": [0.04, -0.04], "Y2": [0.09, -0.09], "Co": [1.69, -1.69]}, "list_of_orders": [{"order": "the ground state's order (spins opposed in none of the Co–Co pairs at 3.34 Å, all at 4.28 Å, all at 5.40 Å and half at 6.78 Å)", "energy_meV_per_magnetic_atom": -33}, {"order": "spins opposed in all of the Co–Co pairs at 3.34 Å, none at 4.28 Å, all at 5.40 Å and all at 6.78 Å", "energy_meV_per_magnetic_atom": -30}, {"order": "spins opposed in none of the Co–Co pairs at 3.34 Å, none at 4.28 Å, all at 5.40 Å and half at 6.78 Å", "energy_meV_per_magnetic_atom": -29}, {"order": "spins opposed in all of the Co–Co pairs at 3.34 Å, none at 4.28 Å, all at 5.40 Å and none at 6.78 Å", "energy_meV_per_magnetic_atom": -25}, {"order": "parallel spins", "energy_meV_per_magnetic_atom": 0}]}, "structure": {"cell": {"a": 4.288, "b": 8.737, "c": 12.679}, "sites": [["Y", "2a", 0, 0, 0], ["Y", "4i", 0, 0, 0.3053], ["Co", "4h", 0, 0.1899, 0.5], ["Zn", "2d", 0.5, 0, 0.5], ["Zn", "8l", 0, 0.281, 0.1291], ["Zn", "8l", 0, 0.3577, 0.3397]], "relaxed_in": "r²SCAN", "starting_structure": "a calculated one from the Alexandria database"}, "ground_state": {"method": "r²SCAN", "program": "dft", "energy_above_hull_meV_per_atom": 60}, "notes_on_the_results": {"notes": ["By their coarse meshes of k-points, the list's energies can be several meV off.", "Spins are parallel out to 3.32 Å, and opposed in all of the Co–Co pairs at 4.29 Å and in all at 5.42 Å. The spins form (110) layers 1.5 to 2.4 Å apart, two up and two down.", "This is the lowest state found from 11 collinear starts. The list's distances and energies, per Co, are from rougher runs with fewer k-points, on the structure relaxed from parallel spins. With the two compared states relaxed and with the full k-points, this state lies 37 meV per Co below parallel spins. The list leaves out further states, from −11.2 up."]}}